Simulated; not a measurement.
{"formula": "Ca2Co3O8", "space_group": "P-1", "property": "lattice thermal conductivity", "of": {"temperature_K": 300}, "method": {"name": "the phonons' Boltzmann equation with three-phonon, four-phonon and isotope scattering but none by spins, and wave-like tunnelling between branches, on forces from r²SCAN+U", "program": "The DFT code, phono3py 4.13 and FourPhonon 1.3, with our own scripts for the force constants", "known_error": "In our test of r²SCAN near 300 K on 44 crystals that are bonded in three dimensions, it lay typically 13% above single crystals' measured values and 50% above polycrystals', and one in ten was off by a factor of 2. None of those was a metal or a magnet, or held hydrogen."}, "notes": ["The conductivity is a mean over directions, for the perfect lattice as it is at 0 K, whether or not that survives to this temperature.", "The force constants were fitted to the forces in 142 randomly displaced supercells, with Born charges found by perturbation theory with PBEsol+U, on the crystal as relaxed in that, with a U of 3.32 eV on Co.", "The strongest bonds set the cubic forces' share, which says little of a loosely held atom.", "The carriers' medians are weighted by the heat that each mode carries, and that of the free path needn't be the product of the other two. These medians follow whichever modes still carry the heat, so more scattering can raise them.", "Branches are counted from the lowest at each wavevector.", "The phonons' mesh has 567 wavevectors, and a listed mode's share of the heat is that of all its equivalent wavevectors together. The modes nearest Γ also stand for the longer waves that the mesh misses, so their shares, and those of the lowest frequencies, depend on the mesh.", "Tunnelling between branches is in the conductivity, and is left out of the shares of the heat and of the medians.", "The grains' walls are taken to scatter every phonon. The values by axis within one grain include tunnelling.", "The crystal is taken as perfectly ordered, and any mixing of its elements on one kind of site, as in a solid solution, would usually lower the conductivity, and greatly if their masses differ widely.", "An element's sites are numbered in the order in which the structure lists them.", "The heat capacity and the diffusivity too are the vibrations' alone.", "Wavevectors q are in the reciprocal axes of the conventional cell.", "The remaining notes are on the crystal's structure and ground state.", "In our tests on oxides, the gap in r²SCAN with a U missed measured ones by 0.5 eV on average, and was about as often too wide as too narrow.", "r²SCAN+U can choose the wrong magnetic order, or give one to a crystal that really has none.", "With a U, an order of the d orbitals can distort a crystal far more than it really does."], "caution": "The crystal's structure or ground state is in some doubt; see the notes after the results.", "values": {"conductivity_W_per_m_K": 18, "conductivity_by_axis_W_per_m_K": {"a": 20, "b": 19, "c": 15}, "principal_conductivities_W_per_m_K": [13, 19, 20], "isotopically_pure_conductivity_W_per_m_K": 18, "conductivity_in_100_nm_grains_W_per_m_K": 10, "conductivity_by_axis_within_one_100_nm_grain_W_per_m_K": {"a": 12, "b": 12, "c": 8.2}, "frequency_below_which_heat_is_carried_in_100_nm_grains_cm-1": {"50%": 116, "90%": 269}, "percent_of_heat_by_the_lowest_three_branches_in_100_nm_grains": 69, "lattice_thermal_diffusivity_mm2_per_s": 6.5, "isochoric_heat_capacity_MJ_per_m3_K": 2.69, "heat_carriers": {"median_free_path_nm": 64, "median_speed_km_per_s": 3.9, "median_lifetime_ps": 14, "percent_of_heat_capacity_that_carries_half_the_heat": 1.1}, "frequency_below_which_heat_is_carried_cm-1": {"50%": 89, "90%": 215}, "percent_of_heat_by_frequency_cm-1": {"0 to 50": 17, "50 to 100": 40, "100 to 150": 22, "150 to 200": 10, "200 to 250": 4, "250 to 300": 3, "over 300": 4}, "percent_of_heat_by_branch": {"1": 24, "2": 27, "3": 30, "4": 4, "5": 2, "6": 2, "7 to 39": 11}, "modes_that_carry_the_most_heat": [{"branch": 3, "at": "q = (0, 1/9, 0)", "equivalent_wavevectors": 2, "frequency_cm-1": 53, "speed_km_per_s": 7.4, "lifetime_ps": 56, "percent_of_heat": 2.9}, {"branch": 3, "at": "q = (1/9, 0, 0)", "equivalent_wavevectors": 2, "frequency_cm-1": 61, "speed_km_per_s": 7.4, "lifetime_ps": 45, "percent_of_heat": 2.6}, {"branch": 3, "at": "q = (0, 1/9, −1/7)", "equivalent_wavevectors": 2, "frequency_cm-1": 57, "speed_km_per_s": 6.8, "lifetime_ps": 40, "percent_of_heat": 2.0}, {"branch": 3, "at": "q = (0, 0, 1/7)", "equivalent_wavevectors": 2, "frequency_cm-1": 66, "speed_km_per_s": 6.9, "lifetime_ps": 37, "percent_of_heat": 1.9}, {"branch": 3, "at": "q = (1/9, 1/9, −1/7)", "equivalent_wavevectors": 2, "frequency_cm-1": 76, "speed_km_per_s": 7.2, "lifetime_ps": 35, "percent_of_heat": 1.9}, {"branch": 3, "at": "q = (1/9, −1/9, 0)", "equivalent_wavevectors": 2, "frequency_cm-1": 75, "speed_km_per_s": 7.5, "lifetime_ps": 33, "percent_of_heat": 1.8}, {"branch": 2, "at": "q = (1/9, 0, −1/7)", "equivalent_wavevectors": 2, "frequency_cm-1": 42, "speed_km_per_s": 4.1, "lifetime_ps": 94, "percent_of_heat": 1.8}, {"branch": 1, "at": "q = (0, 1/9, 0)", "equivalent_wavevectors": 2, "frequency_cm-1": 28, "speed_km_per_s": 4.4, "lifetime_ps": 91, "percent_of_heat": 1.7}], "heat_capacity_weighted_anharmonic_linewidth_percent_of_frequency": 0.74, "cubic_forces_at_classical_thermal_displacements_percent_of_harmonic": 14, "four_phonon_percent_of_heat_carrying_phonons_scattering": 3, "tunnelling_percent_of_conductivity": 1}, "structure": {"cell": {"a": 4.899, "b": 5.729, "c": 6.114, "alpha": 116.89, "beta": 107.35, "gamma": 90.07}, "sites": [["Ca", "2i", 0.1725, 0.7216, 0.4505], ["Co", "1a", 0, 0, 0], ["Co", "2i", 0.4951, 0.2559, 0.0006], ["O", "2i", 0.1059, 0.6824, 0.8093], ["O", "2i", 0.1153, 0.1237, 0.8021], ["O", "2i", 0.4036, 0.0887, 0.1924], ["O", "2i", 0.4644, 0.5895, 0.2052]], "relaxed_in": "r²SCAN+U (U = 2.3 eV on Co)", "starting_structure": "a calculated one from the Materials Project"}, "ground_state": {"method": "r²SCAN+U", "program": "dft", "energy_above_hull_meV_per_atom": 40, "magnetic_order": "ferrimagnetic", "kind_of_order_is_decided_in_this_method": false}, "notes_on_the_results": {"notes": ["The direction of the lowest principal value lies 5° from the normal to a and b.", "The forces are those of the ferrimagnetic state that was calculated, at 0 K. Its spins or orbitals then have less symmetry than the crystal, so the fit averages the force constants over their domains, and misses the harmonic forces by 2.1%. Heat that the spins carry is left out, and so is their scattering of phonons. That scattering would lower the lattice's part, above all where the spins are disordered. In our test at 300 K, MnF₂, MnO and MnTe, and NiO and Fe₂O₃ with a U, came out at 0.7 to 1.4 times their measured conductivities, but Cr₂O₃ at 3.4 times.", "The conductivity would be 3% higher without four-phonon scattering, and unchanged in the relaxation-time approximation.", "Our own correction for the longest sound waves, which phono3py's mesh samples poorly, gives 14% of the conductivity.", "By the fitted force constants, the lowest optical mode at Γ is 185 cm⁻¹, moving the atoms mostly along b, with 62% of its kinetic energy on Ca, 24% on Co (24% on Co2) and 13% on O; and the lowest mode of the waves that double the cell, at q = (0, 0, 1/2), is 72 cm⁻¹, moving the atoms mostly along b, with 60% of its kinetic energy on Co (43% on Co2 and 17% on Co1) and 37% on O (13% on O4 and 12% on O3). A mode can be low because its atoms are heavy, so these shares needn't show which atom is held most loosely.", "A separate calculation of its harmonic spectrum, by frozen waves, found no imaginary mode at its own wavevectors.", "The remaining notes are on the crystal's structure and ground state.", "The crystal's relaxation began in space group C2/m with 13 atoms in the primitive cell, and didn't keep that symmetry.", "Learned potentials relaxed some other structures of this formula and put them higher, and DFT didn't calculate them, so one may still be lower.", "The magnetic order is undecided, since the lowest states are too close to rank with confidence."]}, "run_times": {"this_property": ["Drawing of randomly displaced supercells: 2 s on 4 vCPUs (Intel Xeon).", "r²SCAN+U single point, 146 runs (spin-polarised): from 15 s (39 atoms, 12 k-points) to 2.2 min (65 atoms, 12 k-points) on 16 vCPUs (AMD EPYC), summing to 91 min.", "PBEsol+U single point, 4 runs (13 atoms, spin-polarised): from 11 s (36 k-points, light settings) to 21 s (64 k-points) on 4 vCPUs (AMD EPYC), summing to 64 s.", "PBEsol+U search for the lowest filling of the orbitals, 2 runs (13 atoms, 3×3×3 k-mesh, spin-polarised, light settings): 17 to 40 s each on 4 vCPUs (AMD EPYC).", "PBEsol+U relaxation, 2 runs (13 atoms, spin-polarised): 29 s (288 k-points, 2 steps) and 41 s (150 k-points, 9 steps) on 16 vCPUs (AMD EPYC).", "PBEsol+U single point with band energies, 3 runs (13 atoms, 288 k-points, spin-polarised): from 23 s (bands at 30 k-points) to 70 s (bands at 454 k-points) on 16 vCPUs (AMD EPYC), summing to 2.0 min.", "PBEsol+U DFPT permittivity and Born charges with their ground state (13 atoms, 175 k-points, further k-points of its own for the field's response, spin-polarised): 81 s on 16 vCPUs (AMD EPYC).", "phono3py and FourPhonon, phonon Boltzmann transport with three-phonon scattering and randomly sampled four-phonon processes, after a fit of force constants to given forces (13 atoms, 567 three-phonon q-points): 8.1 min on 16 vCPUs (AMD EPYC).", "Together these used 28 vCPU-hours."]}}